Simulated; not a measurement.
{"formula": "K4Y3ScTe8", "space_group": "R-3m", "property": "orbital make-up of the electronic states", "method": {"name": "r²SCAN+rVV10, with Löwdin's projections of the states", "program": "our DFT code", "known_error": "In our tests on 61 crystals, our DFT code and VASP agreed within 0.05 eV on a centre and 1 point on a share nine times in ten, but another choice of orbitals often changes a share by 10 to 60% of itself, and typically moves a centre by 0.1 eV, or by 0.3 for an early metal's d and 0.7 for a metal's p."}, "notes": ["Our DFT code projects the states on free atoms' orbitals, made orthogonal by Löwdin's method, and our own script averages over energy, so counts and shares are approximate.", "A shell's centre is the mean energy of the middle 80% of its filled states, over all its element's atoms, and its marks are the means around their 10% and 90% points. Its count includes its share of the bonds, so a formally empty shell has one too.", "Energies are from the valence-band top, and states are counted down to −17 eV. A shell may have gaps between its marks, so its centre is a mean and needn't be a level. Weight in a distant band can pull a mark far out, and the centre too.", "The shares of the highest filled and the lowest empty state are means over any states that are degenerate with them. Those within 0.3 eV can differ, since a flatter band nearby can outweigh that state.", "The rest of the states lies in shells that aren't named, such as most elements' outer s, or in no orbital, as between the atoms. Most metals' empty p shells aren't projected on, so their neighbours' counts and shares take in part of that weight.", "The d shells of Y and Sc are wide enough to take in part of the neighbours' states, so their weight in the filled states can be too high.", "These states are calculated without spin–orbit coupling, which would split Te 5p.", "The remaining notes are on the crystal's structure and ground state.", "The gap in r²SCAN+rVV10 is typically 20 to 30% too narrow, by our tests.", "With spin–orbit coupling a gap in r²SCAN+rVV10 is usually too narrow, so it needn't be nearer the real one than the gap without."], "values": {"filled_shells": {"K 3p": {"electrons_per_atom": 6.0, "centre_eV": -13.88, "lower_mark_eV": -14.1, "upper_mark_eV": -13.8}, "Y 4d": {"electrons_per_atom": 1.8, "centre_eV": null, "lower_mark_eV": null, "upper_mark_eV": -1.2}, "Sc 3d": {"electrons_per_atom": 1.6, "centre_eV": -1.89, "lower_mark_eV": null, "upper_mark_eV": -1.2}, "Te 5s": {"electrons_per_atom": 1.7, "centre_eV": -10.22, "lower_mark_eV": -10.6, "upper_mark_eV": -9.8}, "Te 5p": {"electrons_per_atom": 4.9, "centre_eV": -1.81, "lower_mark_eV": -3.0, "upper_mark_eV": -0.8}}, "shares_within_0.3_eV_of_the_valence_band_top_percent": {"Te 5p": 94, "Y 4d": 3, "Sc 3d": 1, "the rest": 2}, "shares_within_0.3_eV_of_the_conduction_band_bottom_percent": {"Sc 3d": 46, "Y 4d": 37, "Te 5p": 6, "the rest": 11}, "shares_of_the_highest_filled_state_percent": {"Te 5p": 99, "the rest": 1}, "shares_of_the_lowest_empty_state_percent": {"Y 4d": 46, "Sc 3d": 37, "Te 5p": 5, "the rest": 12}}, "structure": {"cell": {"a": 8.84, "c": 24.284}, "sites": [["K", "3a", 0, 0, 0], ["K", "9e", 0.5, 0, 0], ["Y", "9d", 0.5, 0, 0.5], ["Sc", "3b", 0, 0, 0.5], ["Te", "6c", 0, 0, 0.2378], ["Te", "18h", 0.1617, 0.8383, 0.5692]], "relaxed_in": "r²SCAN+rVV10", "starting_structure": "a calculated one from the Alexandria database"}, "ground_state": {"method": "r²SCAN+rVV10", "program": "our DFT code", "energy_above_hull_meV_per_atom": 6, "magnetic_order": "none"}, "notes_on_the_results": {"notes": ["Part of Y 4d lies far down, among the s bands, which pull its lower mark down to −8.8 eV, and can pull its centre too, which comes out at −2.51 eV, so neither is given as a value.", "Part of Sc 3d lies far down, among the s bands, which pull its lower mark down to −5.9 eV, so that isn't given as a value.", "The highest energy at which K 3p holds most of the states is −13.77 eV, and the next band begins 2.75 eV above that."]}, "run_times": {"this_property": ["Our DFT code, r²SCAN+rVV10 single point with density of states (16 atoms, 4×4×4 k-mesh, 8×8×8 k-mesh for the density of states): 59 s on 16 vCPUs (Intel Xeon)."]}}